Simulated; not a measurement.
{"formula": "Rh4AgIn5", "space_group": "P4/mmm", "property": "Bader charges", "method": {"name": "r²SCAN, with Bader's analysis of the density", "program": "our DFT code", "known_error": "In our tests on over 100 crystals, our DFT code's and VASP's mean charges of an element differed by 0.01 e in the median, and by about 0.3 e at most, in perchlorates, where our DFT code's match a calculation with all the electrons."}, "notes": ["Sites are numbered by element in the order of the structure's list, and are given only where an element's atoms differ by 0.05 e or more.", "A Bader charge is not an oxidation state: in a salt it's usually smaller, and in an alloy it also counts how the atoms share the space.", "Our own script averages the atoms' charges, and gives any maximum of the density on a bond between two like atoms of a non-metal or metalloid to those atoms.", "Electrons between the atoms, as in an electride, count as an atom's unless the density has a maximum there."], "values": {"mean_charges_e": {"Rh": -0.7, "Ag": -0.32, "In": 0.62}, "charges_of_unlike_sites_e": {"In1": 0.69, "In2": 0.52, "In3": 0.69}, "mean_basin_volumes_Å3": {"Rh": 18.1, "Ag": 19.8, "In": 15.8}}, "structure": {"cell": {"a": 3.15, "c": 17.272}, "sites": [["Rh", "2g", 0, 0, 0.2111], ["Rh", "2g", 0, 0, 0.4044], ["Ag", "1a", 0, 0, 0], ["In", "1d", 0.5, 0.5, 0.5], ["In", "2h", 0.5, 0.5, 0.1156], ["In", "2h", 0.5, 0.5, 0.3079]], "relaxed_in": "r²SCAN", "starting_structure": "a calculated one from the Alexandria database"}, "ground_state": {"method": "r²SCAN", "program": "our DFT code", "energy_above_hull_meV_per_atom": 58, "magnetic_order": "none"}, "run_times": {"this_property": ["Our DFT code, r²SCAN single point with Bader charges (10 atoms, 484 k-points): 22 s on 4 vCPUs (AMD EPYC)."]}}